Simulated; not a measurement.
{"formula": "C10H10CoN12O2", "space_group": "P2_1/c", "property": "refractive index and optical absorption", "method": {"name": "r²SCAN+rVV10 by independent particles, moved to HSE06's gap, without excitons, local fields, phonons or spin–orbit coupling", "program": "dft", "known_error": "We have no test on magnets, and in our tests on 54 other crystals with direct gaps over 1.2 eV, it missed the refractive index measured below the gap by 3% on average."}, "notes": ["The onsets share the error of HSE06's gap. In our tests on 44 magnetic insulators of 3d metals, HSE06 missed the measured gap, mostly an edge of absorption, by 0.7 eV on average, and was usually too wide.", "Coordinates of k are in the reciprocal axes of the conventional cell.", "The remaining notes are on the crystal's structure and ground state.", "Without a U, the gap in r²SCAN+rVV10 of a compound with moments on an open d shell can be several times too narrow.", "r²SCAN+rVV10 can choose the wrong magnetic order, or give one to a crystal that really has none."], "caution": "Some of these results are doubtful; see the notes after them.", "structure": {"cell": {"a": 6.083, "b": 11.239, "c": 10.396, "beta": 108.29}, "sites": [["Co", "2a", 0, 0, 0], ["C", "4e", 0.0422, 0.2454, 0.5708], ["C", "4e", 0.1242, 0.7044, 0.3714], ["C", "4e", 0.1113, 0.1267, 0.586], ["C", "4e", 0.2807, 0.2212, 0.9435], ["C", "4e", 0.3485, 0.1598, 0.4592], ["O", "4e", 0.2481, 0.5265, 0.6863], ["N", "4e", 0.1284, 0.1778, -0.0003], ["N", "4e", 0.1919, 0.5912, 0.3952], ["N", "4e", 0.2265, 0.7442, 0.7897], ["N", "4e", 0.2645, 0.0838, 0.531], ["N", "4e", 0.3391, 0.5731, 0.3251], ["N", "4e", 0.3594, 0.6717, 0.2622], ["H", "4e", 0.0388, 0.0661, 0.6433], ["H", "4e", 0.2497, 0.6072, 0.7266], ["H", "4e", 0.3508, 0.1598, 0.8859], ["H", "4e", 0.4057, 0.5063, 0.6879], ["H", "4e", 0.4726, 0.1258, 0.4131]], "relaxed_in": "r²SCAN+rVV10", "starting_structure": "a measured one from the Crystallography Open Database"}, "values": {"refractive_index_at_long_wavelengths": 1.78, "electronic_permittivity": 3.16, "refractive_index_at_589_nm": 1.82, "refractive_index_at_589_nm_by_polarisation": {"at 49° from c": 1.52, "along b": 1.9, "at 31° from a": 2.0}, "birefringence_at_long_wavelengths": 0.441, "birefringence_at_589_nm": 0.48, "abbe_number": 26, "onset_of_direct_absorption_at_1_per_μm_eV": 3.81, "onset_above_band_gap_eV": 0.21, "onset_of_direct_absorption_at_10_per_μm_eV": 3.94, "direct_absorption_at_589_nm_per_μm": 0, "efficiency_of_an_ideal_solar_cell_0.5_μm_thick_by_direct_absorption_percent": 0.3}, "ground_state": {"method": "r²SCAN+rVV10", "program": "dft", "energy_above_hull_meV_per_atom": 246, "magnetic_order": "ferromagnetic", "kind_of_order_is_decided_in_this_method": false}, "notes_on_the_results": {"notes": ["Every transition is moved up by 1.94 eV, which makes the least direct gap 3.61 eV, as in HSE06. That is also its band gap, to within 0.02 eV.", "The transition across r²SCAN+rVV10's least direct gap, at the zone-boundary point k = (0.5, 0, 0), is forbidden or nearly so: its Kane energy 2|p|²/m is under 0.01 eV. The first transition at that point whose mean Kane energy is 1 eV or more lies 1.99 eV higher.", "Some polarisation reaches 1 per μm at 3.79 eV, and each has done so by 4.19 eV. But they don't all reach it at once until 5.14 eV.", "Up to 11 eV, the mean ε₂, smoothed by 0.1 eV, has 7 peaks, of which the lowest in energy and the most prominent are 0.91 at 4.0 eV, 4.5 at 5.6 eV, 3.2 at 6.5 eV and 2.9 at 8.3 eV.", "The shift exceeds the gap that it corrects, so the strength of the absorption near the edge is uncertain. Where that absorption is strong, the index is uncertain too, even at long wavelengths. In a magnet one shift for all transitions is crude, and those within an ion's own shell, which colour many such crystals, are missing.", "The remaining notes are on the crystal's structure and ground state.", "Its volume ends 6% smaller than in the measured structure from which it began. The calculation leaves out thermal and zero-point expansion.", "The magnetic order is undecided, since the lowest states are too close to rank with confidence."]}, "run_times": {"this_property": ["HSE06 single point with band energies (70 atoms, 12 k-points, bands at 7 k-points, spin-polarised): 2.8 min on 32 vCPUs (Intel Xeon).", "r²SCAN+rVV10 single point with independent-particle optics (70 atoms, 60 k-points, 30-point k-mesh for the optics, 318 bands, k·p interpolation between the k-points, spin-polarised): 4.5 min on 16 vCPUs (Intel Xeon).", "r²SCAN+rVV10 single point with independent-particle optics (70 atoms, 60 k-points, 1 k-point for the optics, 100 empty bands, spin-polarised): 6.9 min on 16 vCPUs (Intel Xeon).", "Together these used 4.5 vCPU-hours."]}}